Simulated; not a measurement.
{"formula": "CrMnInC", "space_group": "P-3m1", "property": "orbital make-up of the electronic states", "method": {"name": "r²SCAN, with Löwdin's projections of the states", "program": "our DFT code", "known_error": "In our tests on 61 crystals, our DFT code and VASP agreed within 0.05 eV on a centre and 1 point on a share nine times in ten, but another choice of orbitals often changes a share by 10 to 60% of itself, and typically moves a centre by 0.1 eV, or by 0.3 for an early metal's d and 0.7 for a metal's p."}, "notes": ["Our DFT code projects the states on free atoms' orbitals, made orthogonal by Löwdin's method, and our own script averages over energy, so counts and shares are approximate.", "A shell's centre is the mean energy of the middle 80% of its filled states, over all its element's atoms, and its marks are the means around their 10% and 90% points. Its count includes its share of the bonds, so a formally empty shell has one too.", "Energies are from the Fermi level, and states are counted down to −12 eV, or −17 for Cr 3d, In 5s, In 5p and C 2p. A shell may have gaps between its marks, so its centre is a mean and needn't be a level. Weight in a distant band can pull a mark far out, and the centre too.", "Densities of states are of both spins, and are converged to about 5%, except beside narrow peaks and in dips. Those at the Fermi level are averaged over about 0.1 eV, so beside a steep edge they take in its tail.", "The rest of the states lies in shells that aren't named, such as most elements' outer s, or in no orbital, as between the atoms. Most metals' empty p shells aren't projected on, so their neighbours' counts and shares take in part of that weight.", "These states are calculated without spin–orbit coupling, which would split In 5p.", "The remaining notes are on the crystal's structure and ground state.", "r²SCAN puts the magnetic metals Cr, Fe and Co too low in energy beside many of their compounds, so one that has been made can seem unstable, most of all where that element is among its competing phases.", "r²SCAN can give a metal moments that are too large, or that the real one lacks, and can choose the wrong order."], "structure": {"cell": {"a": 3.058, "c": 13.204}, "sites": [["Cr", "2d", "1/3", "2/3", 0.0751], ["Mn", "2d", "1/3", "2/3", 0.4259], ["In", "2d", "1/3", "2/3", 0.7475], ["C", "1a", 0, 0, 0], ["C", "1b", 0, 0, 0.5]], "relaxed_in": "r²SCAN", "starting_structure": "a calculated one from the Open Quantum Materials Database"}, "values": {"filled_shells": {"Cr 3d": {"electrons_per_atom": 4.9, "centre_eV": -2.59, "lower_mark_eV": -6.0, "upper_mark_eV": -0.7}, "Mn 3d": {"electrons_per_atom": 5.6, "centre_eV": -2.91, "lower_mark_eV": -5.5, "upper_mark_eV": -1.0}, "In 5s": {"electrons_per_atom": 1.1, "centre_eV": -6.02, "lower_mark_eV": -9.4, "upper_mark_eV": -2.2}, "In 5p": {"electrons_per_atom": 2.3, "centre_eV": -3.67, "lower_mark_eV": null, "upper_mark_eV": -0.9}, "C 2p": {"electrons_per_atom": 3.4, "centre_eV": -4.85, "lower_mark_eV": -6.5, "upper_mark_eV": -2.6}}, "states_at_the_fermi_level_per_eV_per_atom": 0.29, "mean_states_per_eV_per_atom_in_ranges_from_the_fermi_level": {"−1.5 to 0 eV": 0.51, "−0.3 to 0 eV": 0.26, "0 to 0.3 eV": 0.26, "0 to 1.5 eV": 0.57}, "shares_at_the_fermi_level_percent": {"Mn 3d": 60, "Cr 3d": 18, "In 5p": 12, "C 2p": 3, "In 5s": 2, "the rest": 5}, "states_at_the_fermi_level_per_eV_per_atom_of_its_element": {"Cr 3d": 0.21, "Mn 3d": 0.71, "In 5s": 0.021, "In 5p": 0.14, "C 2p": 0.04}}, "ground_state": {"method": "r²SCAN", "program": "our DFT code", "energy_above_hull_meV_per_atom": 12, "magnetic_order": "antiferromagnetic"}, "notes_on_the_results": {"notes": ["Part of In 5p lies far down, among the s bands, which pull its lower mark down to −8.2 eV, so that isn't given as a value.", "Within 1.5 eV of the Fermi level the density of states, per eV and atom and averaged over about 0.1 eV, is highest (0.92) at +0.60 eV. It stays above half of that from +0.28 to +1.08 eV. Within 1.5 eV of the Fermi level it is lowest (0.24) at −0.20 eV."]}, "run_times": {"this_property": ["Our DFT code, r²SCAN single point with density of states (16 atoms, 507 k-points, 1,875-point k-mesh for the density of states, spin-polarised): 29 s on 16 vCPUs (AMD EPYC)."]}}